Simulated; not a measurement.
{"reaction": "Ru(acac)2 + H2O → Ru(OH)(acac) + Hacac", "what": "Exchange of acac in bis(acetylacetonato)ruthenium with H2O, in the gas", "ligands": {"acac": "acetylacetonato", "OH": "hydroxo"}, "about": "Each species is calculated as one uncharged molecule in vacuum, in its lowest form found, whatever its form in a real solid, liquid or vapour. Molecules are chosen to fill series, and some have never been made.", "series": ["Exchange of acac in M(acac)2 with H2O, in the gas", "Exchange of X in RuX2 with H2O, in the gas"], "method": {"program": "The DFT code, in Gaussian basis sets, with all electrons and scalar relativity (X2C).", "structures": "Shapes, conformers and spins were searched with the learned potential OrbMol-v2. The lowest few of each spin were then relaxed in PBE0-D3(BJ), which also gave the harmonic vibrations. That used x2c-TZVPPall on C and H, and the energies' basis on other atoms.", "energies": "Single points on those structures, each with a search for lower electronic states, in x2c-TZVPPall (quadruple zeta from K on) with added diffuse functions, and with no counterpoise correction. Open shells are unrestricted, and so is a singlet where that lowers it. Each species has the spin that is lowest in ωB97M-V, which is the main method. ωB97M(2) is a double hybrid. Its second-order term can fail badly for a partly filled d shell, above all in the first row.", "thermal_terms": "An ideal gas at 1 bar, of rigid rotors with PBE0-D3(BJ)'s unscaled harmonic vibrations. The entropy of modes under about 100 cm⁻¹ is damped by Grimme's formula. Only one conformer counts, so entropies and free energies of floppy molecules are rough. All the methods share these terms, and the spin–orbit shift.", "charges_and_bond_orders": "Intrinsic charges and spin populations come from the DFT code's own form of intrinsic atomic orbitals, and bond orders are Wiberg–Mayer indices in similar orbitals.", "spin_orbit_coupling": "Its shift is that of self-consistent two-component PBE0, in a triple-zeta basis with spin–orbit core potentials on heavy atoms. A light degenerate radical has its first-order lowering instead, and a free F, Cl or Br atom has its hydride's shift plus that lowering (an atom's from the DFT code's built-in PBE atom)."}, "check_against_measurements": "This reaction counts as unchecked, as the check had too few cases like it. On 30 measured exchange enthalpies (nearly all the mean, per ligand, of replacing all of a centre's halides, methyls or hydrides with HF or water), ωB97M-V is off by a mean of 5 kJ/mol (11%), and passes the marks that were set beforehand.", "check_of_the_search": "Of 139 random reactions that were searched again, with 2.5 times the effort and other random starts, 0 of 263 species and 2 of 32 saddles came out over 4 kJ/mol lower. The largest fall in a barrier was 41 kJ/mol (13%). The reaction enthalpies moved by a mean of 0.1 kJ/mol (0.04%). That leaves out 1 whose repeat hadn't ended.", "doubts": ["Some of these results are doubtful; see the notes after them."], "products_less_reactants": {"enthalpy_at_298_K_kJ_per_mol": {"ωB97M-V": 157.6, "PBE0-D3(BJ)": 156.6, "r²SCAN-D4": 160.0, "ωB97M(2)": 170.0}, "agreement": "The 4 values agree on its sign. They span 13 kJ/mol, or 9% of ωB97M-V's.", "its_parts_kJ_per_mol": {"ωB97M-V electronic energy": 159.1, "spin–orbit shift": 0.0, "PBE0-D3(BJ) zero-point energy": 2.1, "heating to 298 K": -3.5}, "PBE0-D3(BJ)_entropy_at_298_K_J_per_mol_K": 77, "ωB97M-V_Gibbs_energy_at_1_bar_kJ_per_mol": {"298 K": 135, "500 K": 118, "700 K": 102}, "D3(BJ)_dispersion's_part_of_PBE0's_value_kJ_per_mol": 9.4}, "barrier": {"path": "One step, in the reactant's spin, in which one molecule of the co-reactant binds to the centre, and passes a hydrogen to the leaving ligand's donor atom. No other mechanism was searched, and one may be faster. Any complex of the two reactants isn't calculated here. Where a Lewis acid meets a base such as NH3 or H2O, the barrier from their complex can be higher by 100 kJ/mol or more.", "no_result": "In 32 tries the learned potential OrbMol-v2 found no saddle point that joins these reactants and products. That doesn't show that there is none."}, "species": [{"species": "Ru(acac)2", "name": "bis(acetylacetonato)ruthenium", "formula": "C10H14O4Ru", "spin": "triplet", "⟨S²⟩_in_ωB97M-V": 2.008, "spins_tried": ["singlet", "triplet", "quintet"], "electronic_energies_of_other_low_spins_over_this_one_kJ_per_mol": {"singlet": {"ωB97M-V": 56.6, "PBE0-D3(BJ)": 67.1, "r²SCAN-D4": 74.4, "ωB97M(2)": 48.7}}, "starts_relaxed": {"by the learned potential": 102, "by DFT, until clearly higher": 4}, "in_PBE0-D3(BJ)": {"bonds_to_the_centre": [{"ligand": "acac", "count": 2, "binds": "by 2 of its 2 possible donor atoms", "distances_Å": {"Ru–O": [1.992, 1.992]}, "sum_of_those_bonds'_orders": 0.92, "ligand's_intrinsic_charge_e": -0.49}], "angles_degrees": {"O–Ru–O": [89, 91, 180]}, "centre's_charge_e": {"intrinsic": 0.98, "Bader": 1.27}, "centre's_intrinsic_spin_population": 1.94, "dipole_moment_D": 0.01, "highest_filled_level_eV": -5.18, "orbital_gap_eV": 3.28, "zero_point_energy_kJ_per_mol": 594.2, "entropy_at_298_K_J_per_mol_K": 553, "strongest_harmonic_infrared_bands_[cm⁻¹,km/mol]": [[1446, 288], [1471, 169], [1496, 73], [1577, 722], [1607, 642]], "atoms_Å": "Ru 0.000 0.000 0.000; C -0.961 3.158 2.713; C -1.151 1.930 1.877; O -0.126 1.574 1.214; C -2.385 1.279 1.874; C -2.693 0.131 1.141; C -4.065 -0.463 1.233; O -1.896 -0.489 0.370; H -0.677 3.992 2.068; H -0.135 2.996 3.409; H -1.857 3.422 3.271; H -3.167 1.697 2.491; H -4.512 -0.489 0.237; H -3.987 -1.496 1.577; H -4.713 0.094 1.905; C 4.065 0.464 -1.235; C 2.693 -0.130 -1.142; O 1.896 0.489 -0.370; C 2.385 -1.278 -1.876; C 1.150 -1.929 -1.879; C 0.959 -3.154 -2.719; O 0.126 -1.574 -1.215; H 4.510 0.496 -0.239; H 4.714 -0.097 -1.904; H 3.987 1.495 -1.585; H 3.167 -1.696 -2.492; H 0.146 -2.981 -3.427; H 1.860 -3.427 -3.264; H 0.655 -3.985 -2.080"}}, {"species": "H2O", "name": "water", "formula": "H2O", "smiles": "O", "spin": "singlet"}, {"species": "Ru(OH)(acac)", "name": "(acetylacetonato)(hydroxo)ruthenium", "formula": "C5H8O3Ru", "spin": "triplet", "⟨S²⟩_in_ωB97M-V": 2.008, "spins_tried": ["singlet", "triplet", "quintet"], "electronic_energies_of_other_low_spins_over_this_one_kJ_per_mol": {"quintet": {"ωB97M-V": 13.9, "PBE0-D3(BJ)": 8.2, "r²SCAN-D4": 18.4, "ωB97M(2)": 16.6}, "broken-symmetry singlet (a mixture of spins, with ⟨S²⟩ = 0.61 in ωB97M-V)": {"ωB97M-V": 16.2, "PBE0-D3(BJ)": 18.4, "r²SCAN-D4": 24.5, "ωB97M(2)": 8.2}}, "starts_relaxed": {"by the learned potential": 102, "by DFT, until clearly higher": 6}, "in_PBE0-D3(BJ)": {"bonds_to_the_centre": [{"ligand": "OH", "count": 1, "distances_Å": {"Ru–O": 1.885}, "bond_order": 0.85, "relaxed_force_constant_N_per_m": 269, "ligand's_intrinsic_charge_e": -0.46}, {"ligand": "acac", "count": 1, "binds": "by 2 of its 2 possible donor atoms", "distances_Å": {"Ru–O": [1.953, 1.985]}, "sum_of_those_bonds'_orders": 1.04, "ligand's_intrinsic_charge_e": -0.44}], "angles_degrees": {"O–Ru–O": [91, 107, 162]}, "centre's_charge_e": {"intrinsic": 0.9, "Bader": 1.16}, "centre's_intrinsic_spin_population": 1.84, "dipole_moment_D": 3.88, "highest_filled_level_eV": -5.31, "orbital_gap_eV": 3.39, "zero_point_energy_kJ_per_mol": 330.1, "entropy_at_298_K_J_per_mol_K": 452, "strongest_harmonic_infrared_bands_[cm⁻¹,km/mol]": [[611, 101], [628, 168], [1425, 182], [1571, 327], [1594, 221]], "atoms_Å": "Ru 0.000 0.000 0.000; O -1.023 -1.560 -0.268; H -1.732 -1.615 -0.909; C 2.380 1.265 -3.262; C 1.768 1.294 -1.897; O 0.977 0.322 -1.660; C 2.078 2.326 -1.012; C 1.568 2.458 0.280; C 1.952 3.631 1.125; O 0.774 1.629 0.828; H 3.023 2.125 -3.438; H 2.963 0.349 -3.378; H 1.590 1.243 -4.015; H 2.761 3.087 -1.360; H 2.421 3.275 2.045; H 2.633 4.305 0.610; H 1.052 4.177 1.414"}}, {"species": "Hacac", "name": "acetylacetone (enol)", "formula": "C5H8O2", "smiles": "CC(=O)/C=C(/C)O", "spin": "singlet"}], "notes_on_the_results": {"doubts": ["In ωB97M-V the quintet of Ru(OH)(acac) is only 14 kJ/mol higher, which is too little to be sure of its spin.", "In PBE0-D3(BJ), Ru(OH)(acac) keeps 1 stray imaginary mode, of up to 62i cm⁻¹, which pushing the atoms that way didn't remove."]}, "run_times": ["search over shapes, conformers and spins, with the learned potential OrbMol-v2, 4 runs (3 to 29 atoms): 13 to 365 s each on 4 vCPUs (AMD EPYC, Intel Xeon).", "PBE0-D3(BJ) relaxations and vibrations, in the DFT code (29 atoms): 1,417 s on 16 vCPUs (AMD EPYC).", "single points in four functionals, with PBE0's charges and bond orders, in the DFT code, 2 runs (29 atoms): 594 to 972 s each on 16 vCPUs (AMD EPYC).", "PBE0-D3(BJ) relaxations and vibrations, in the DFT code, 2 runs (3 to 15 atoms): 7 to 47 s each on 4 vCPUs (AMD EPYC).", "single points in four functionals, with PBE0's charges and bond orders, in the DFT code, 2 runs (3 to 15 atoms): 13 to 66 s each on 4 vCPUs (AMD EPYC).", "PBE0-D3(BJ) relaxations and vibrations, in the DFT code (17 atoms): 1,979 s on 8 vCPUs (AMD EPYC).", "single points in four functionals, with PBE0's charges and bond orders, in the DFT code, 3 runs (17 atoms): 354 to 480 s each on 8 vCPUs (AMD EPYC).", "PBE0 single points without and with spin–orbit coupling, in the DFT code (29 atoms): 188 s on 16 vCPUs (AMD EPYC).", "PBE0 single points without and with spin–orbit coupling, in the DFT code, 2 runs (3 to 15 atoms): 3 to 7 s each on 4 vCPUs (AMD EPYC).", "PBE0 single points without and with spin–orbit coupling, in the DFT code (17 atoms): 104 s on 8 vCPUs (AMD EPYC).", "search for the saddle point, with the learned potential OrbMol-v2 (32 atoms): 1,270 s on 4 vCPUs (AMD EPYC)."]}